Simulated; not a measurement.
{"formula": "BaSrCaWO6", "space_group": "P-1", "property": "Seebeck coefficient against doping and temperature", "of": {"carriers": "electrons"}, "method": {"name": "Boltzmann equation at a constant relaxation time, on r²SCAN's bands with spin–orbit coupling", "program": "The DFT code and BoltzTraP2 26.3.1", "known_error": "In our only tests with gaps over 1 eV in r²SCAN, on three oxides and TiCoSb, whose gaps reach 2.2 eV, it fell short of all 14 measured coefficients, typically by a third. Our checks add no k-points between the lines that a note describes, so a value can occasionally be off by several times what they show, above all where many bands cross near an edge, as in a supercell."}, "notes": ["Each mass is that of one parabolic band with as many electrons and the same conductivity or Seebeck coefficient.", "The values without an axis are for grains of all orientations side by side. In so low a symmetry the axes are the conductivity's principal ones, which are found anew at each doping and temperature.", "While one sign of carrier conducts, the coefficient depends on how the relaxation time changes with energy, and not on its length. The second set of values has scattering in proportion to the density of states, which in doped crystals missed measurements by more, nearly always falling short, and sometimes had the wrong sign.", "Doping only moves the Fermi level in the static crystal's bands, which is crude at 10²¹ per cm³. Phonon drag and polarons are left out, and whether the crystal can be so doped or so heated isn't calculated.", "The remaining notes are on the crystal's structure and ground state.", "In a wide-gap oxide of Ti, V, Nb, Ta, Mo or W, the gap in r²SCAN is typically 0 to 15% below the measured edge of absorption, by our tests."], "caution": "Some of these results are doubtful; see the notes after them.", "values": {"net_doping_per_cm3": [1e+18, 1e+19, 1e+20, 1e+21], "seebeck_coefficient_microvolt_per_K": {"300 K": [-590, -393, -210, -80], "600 K": [-702, -504, -310, -139], "900 K": [-757, -558, -361, -174]}, "seebeck_coefficient_with_scattering_by_density_of_states_microvolt_per_K": {"300 K": [-511, -315, -138, -28], "600 K": [-618, -420, -228, -71], "900 K": [-681, -483, -287, -110]}, "seebeck_coefficient_by_axis_microvolt_per_K": {"best conducting": {"300 K": [-581, -384, -201, -75], "600 K": [-692, -494, -301, -133], "900 K": [-749, -551, -354, -170]}, "second": {"300 K": [-586, -390, -214, -86], "600 K": [-713, -515, -320, -144], "900 K": [-763, -565, -368, -177]}, "third": {"300 K": [-606, -409, -218, -79], "600 K": [-702, -504, -310, -140], "900 K": [-758, -560, -363, -177]}}, "conductivity_over_relaxation_time_1e18_per_ohm_m_s": {"300 K": [0.026, 0.25, 2.5, 21], "600 K": [0.022, 0.22, 2.1, 18], "900 K": [0.018, 0.18, 1.8, 16]}, "conductivity_over_relaxation_time_by_axis_1e18_per_ohm_m_s": {"best conducting": {"300 K": [0.032, 0.32, 3.0, 23], "600 K": [0.025, 0.25, 2.4, 20], "900 K": [0.02, 0.2, 1.9, 17]}, "second": {"300 K": [0.023, 0.23, 2.2, 21], "600 K": [0.02, 0.2, 2.0, 19], "900 K": [0.018, 0.18, 1.7, 16]}, "third": {"300 K": [0.022, 0.22, 2.2, 19], "600 K": [0.019, 0.19, 1.9, 16], "900 K": [0.016, 0.16, 1.6, 14]}}, "fermi_level_above_the_conduction_band_bottom_eV": {"300 K": [-0.11, -0.04, 0.02, 0.15], "600 K": [-0.28, -0.16, -0.04, 0.12], "900 K": [-0.49, -0.31, -0.13, 0.08]}, "conductivity_mass_in_electron_masses": {"300 K": [1.1, 1.1, 1.1, 1.3], "600 K": [1.3, 1.3, 1.3, 1.5], "900 K": [1.6, 1.6, 1.6, 1.8]}, "seebeck_mass_in_electron_masses": {"300 K": [2.1, 2.1, 2.2, 2.8], "600 K": [2.5, 2.5, 2.6, 2.7], "900 K": [2.6, 2.6, 2.6, 2.5]}, "highest_power_factor_over_relaxation_time_1e10_W_per_m_K2_s": {"300 K": 14, "600 K": 36, "900 K": 47}, "doping_at_that_power_factor_per_cm3": {"300 K": 5e+20, "600 K": 8e+20, "900 K": 1e+21}, "seebeck_coefficient_at_that_power_factor_microvolt_per_K": {"300 K": -110, "600 K": -151, "900 K": -174}, "gap_of_these_bands_eV": 3.46}, "structure": {"cell": {"a": 5.884, "b": 5.885, "c": 8.31, "alpha": 90.38, "beta": 90.29, "gamma": 89.8}, "sites": [["Ba", "2i", 0.004, 0.5146, 0.7498], ["Sr", "2i", 0.498, 0.0227, 0.7505], ["Ca", "1a", 0, 0, 0], ["Ca", "1h", 0.5, 0.5, 0.5], ["W", "1b", 0, 0, 0.5], ["W", "1e", 0.5, 0.5, 0], ["O", "2i", 0.0675, -0.0166, 0.2731], ["O", "2i", 0.2053, 0.2516, 0.5217], ["O", "2i", 0.2432, 0.3003, 0.985], ["O", "2i", 0.2518, 0.7982, 0.5439], ["O", "2i", 0.3077, 0.7606, 0.9581], ["O", "2i", 0.4515, 0.5401, 0.2274]], "relaxed_in": "r²SCAN", "starting_structure": "a calculated one from the Materials Project"}, "ground_state": {"method": "r²SCAN", "program": "dft", "energy_above_hull_meV_per_atom": 14, "magnetic_order": "none"}, "notes_on_the_results": {"notes": ["The bands have a gap of 3.46 eV, against a gap of 3.49 eV without spin–orbit coupling.", "Within 0.3 eV of their bottom, the conduction bands have minima at Γ (one valley), at the zone-boundary point k = (0.5, 0.5, 0) (one valley, 0.01 eV higher), at the zone-boundary point k = (0.5, 0.5, 0) (one valley, 0.07 eV higher), at the zone-boundary point k = (0, 0, 0.5) (one valley, 0.15 eV higher) and further off at other points. Here k is in the reciprocal axes of the conventional cell. Valleys with a barrier of under 15 meV between them count as one. Where two bands cross, the interpolation can make the crossing look like a valley.", "The sums count the calculated bands' states within 1.2 eV of the band edges, with BoltzTraP2's limit on the Fermi function's argument (fd._FD_XMAX) set to 60. For the second set, our script finds the mean squared velocity at each energy in bins of 0.005 meV, on up to eight randomly shifted k-meshes.", "BoltzTraP2 interpolated the bands from 1,041 k-points that symmetry leaves distinct, and misses further points near the edges by about 1 meV. The crystal's lattice planes lie up to 8.3 Å apart, so each k-point near a band edge was put on a line of 12 across the zone, at right angles to those planes. As a check, the sums were repeated with lines of half as many, and with a Fourier series that is smoother from one line to the next, each time with other random shifts. That changes the given tables of Seebeck coefficients and conductivities by 3% or less, with a coefficient's size taken as at least 86 μV/K and at most 500.", "The highest power factor is sought among the dopings of 10¹⁷ to 10²¹ per cm³ that give the coefficient the carriers' own sign, and leave the Fermi level within 0.5 eV of the gap. At 900 K it is still rising at one of those limits."]}, "run_times": {"this_property": ["r²SCAN+SOC single point with band energies, 3 runs (20 atoms, 36 k-points): from 58 s (bands at 76 k-points) to 2.7 min (bands at 142 k-points) on 16 vCPUs (Intel Xeon), summing to 5.6 min.", "r²SCAN+SOC single point with band energies, 3 runs (20 atoms, 36 k-points, bands at 238 k-points): 3.2 to 5.8 min each on 16 vCPUs (Intel Xeon), summing to 14 min.", "BoltzTraP2, band interpolation and Boltzmann transport, 3 runs (20 atoms, 23 bands): from 21 s (522 irreducible k-points) to 24 s (1,041 irreducible k-points) on 4 vCPUs (AMD EPYC), summing to 68 s.", "BoltzTraP2, band interpolation and search for valleys (20 atoms, 23 bands, 333 irreducible k-points): 4 s on 4 vCPUs (Intel Xeon).", "Together these used 5.3 vCPU-hours."]}}